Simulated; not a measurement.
{"title": "F₂ breaking the C–Si back bond of (*Si)₃CH, on 4H-SiC(000-1), with one H on each top C atom", "sort": "cleavage of a back bond", "process": "chemical etching, by neutral molecules or atoms in a vacuum, with no ions, light or solvent", "equation": "(*Si)₃CH + F₂(g) → (*Si)₂CHF + *SiF", "notation": "A star marks an atom that is bound to the rest of the solid, a dot a dangling bond, and (g) one molecule or atom in the gas.", "surface": "4H-SiC(000-1), with one H on each top C atom.", "molecules": ["F₂, fluorine"], "series": [{"series": "A molecule breaks one of a surface atom's bonds (the proton's relay: none; the surface: 4H-SiC(000-1), with one H on each top C atom; the site: 1; the bond: to *Si (a back bond); the atom's end groups: H; the atom's bonds to the solid: 3)", "what_changes": "the etchant", "here": "F₂"}, {"series": "A molecule breaks one of a surface atom's bonds (the etchant: F₂; the proton's relay: none; the atom's end groups: H; the atom's bonds to the solid: 3; the kind of bond: one to the solid)", "what_changes": "the surface and its site, and where an atom has unlike bonds the one that breaks", "here": "4H-SiC(000-1), with one H on each top C atom; site 1; (*Si)₃CH; bond to *Si (a back bond)"}], "method": {"slab": "The slab was cut from the bulk crystal, with 4 bilayers and an H-capped back. The lowest bilayer and its H are held. For this record DFT relaxed all but the 36 held atoms of the slab's 120 (Si₄₈C₄₈H₂₄), in a periodic cell of 10.65 by 10.65 Å at 120° (0.98 nm²) that is 25 Å high. The cell's sides and the held atoms' places were set beforehand, with our DFT code, another plane-wave PAW code.", "dft": "Plane-wave PAW DFT in VASP 6.6.1, with a cutoff of 500 eV, the Γ point alone, Gaussian smearing of 0.01 eV and a dipole correction. Each gas is one molecule in a box, at the same cutoff. The PAW datasets are VASP's C_GW_new, F_GW_new, H_GW and Si, whose projectors are applied in real space on slabs. Structures were converged on r²SCAN+rVV10's own forces, to 0.03 eV/Å unless a doubt says otherwise, by our optimiser, in which a learned potential only chooses the next point. Each energy is then a single point from a fresh start, with its total moment held at a whole number. Where a closed shell on a slab had orbitals that polarise easily, or a narrow gap, a start with opposed moments was tried too, and a triplet if that won, if the gap was narrow or, in r²SCAN+rVV10, if one atom had filled and empty levels close together. A molecule with a small gap was tried at other total moments. Other methods began from r²SCAN+rVV10's moments, and on a slab kept an open shell's total. The lowest state is given, and that search can miss a lower one. The values in HSE06-D3(BJ), rev-vdW-DF2 and RPBE are such single points on r²SCAN+rVV10's structures, and not those methods' own minima or saddles. RPBE has no dispersion term, so can put a state that dispersion binds, as it does a large adsorbed molecule, far too high. Short launches in RPBE start each run, seed its spins, and print the charges of r²SCAN+rVV10's orbitals, which they then hold still. Their energies and forces, of which VASP can warn, aren't used. HSE06's exact exchange is on VASP's coarser grid (PRECFOCK = Fast), which by an estimate puts about 1% of such cases off by 0.02 to 0.05 eV, or over 10% of a small value.", "search": "Paths were searched with the potential PET-MAD (PET-MAD-S 1.6, learned from r²SCAN without spin), with D3(BJ) added. From 3 choices of reacting atoms it relaxed 80 poses with the bonds half made, tried to climb from 3 of them to saddles, and drove the bonds from 26 other starts, and found 0 paths. A path, or another reaction altogether, may exist. Beside those counts, a second search from 22 new starts, with another learned potential, offered DFT no further path. Paths that begin after some other reaction were refused. Products with no other broken bond were also sought from every side of the bond. A further try sought open lines along which to lead the etchant to the bond, but none looked promising in PET-MAD, so DFT followed none.", "zero_point_terms": "They are harmonic, from the vibrations of 12 atoms at and around the reacting bonds, with all the others held. DFT's are from central differences of 0.03 Å, which soften the turning of an X–H, so that a free H₂'s or HF's reads up to about 200i cm⁻¹. "}, "known_errors": ["Where 17 saddles from the same search were set against experiments, mostly for small molecules on silicon and metals, r²SCAN+rVV10's energy from the gas was off by 0.38 eV on average (70% of their mean size), and too low in 16. Against seven measured activation energies of eliminations from silanes, halodisilanes and germanes in the gas, r²SCAN+rVV10 with zero-point terms was off by 0.18 eV on average (8%), and missed our mark on the changes between like reactions (0.28 eV off, or about 100% of their mean size). On those molecules ωB97M-V (7%) and CCSD(T) (5%) met our marks. The highest step of one atom's removal didn't predict the measured activation energies of eight whole etches of Si and SiO₂, and missed our mark. Three of those, all by halogens or their atoms, had a stage for which no path to a stable product was found, and the other five were off by 0.8 eV on average (about 80%). These checks, and any counts of repeated searches, are from calculations in our DFT code, another code. The quickest 26 of 28 steps that were searched afresh in both codes had the same sort of outcome, though in one a search found only a part of the path. Their r²SCAN+rVV10 barriers and other energies differed by a mean 0.018 eV (under 2%), and by at most 0.05 eV but for two reaction energies (0.13 and 0.28 eV), whose searches probably found different products. The other 2 weren't compared.", "In a random 44 steps with a whole barrier, a harder search from another seed moved that by a mean 0.04 eV (3%), and lowered no highest saddle by over 0.05 eV, but in two it found only a barrier 0.3 or 0.5 eV (5 or 48%) higher. Of eight with a partial or stray path, it lowered one by 1.05 eV (75% of those barriers' mean). Of 11 with no barrier, it gave a saddle in one. ", "Energies are electronic ones, extrapolated to no smearing, with no zero-point, thermal or entropy terms and no spin–orbit coupling. They hold for this slab and coverage, and the slab's size wasn't varied for this case."], "doubts": ["In this step both of the molecule's halves form new bonds. A step in which one atom is taken and the rest escapes as a radical wasn't searched, and may be easier."], "reacting_bonds": {"mechanism_searched": "The reacting C atom gains F, and the Si atom from which it parts gains F.", "where_the_product's_search_began": "directly", "bonds_to_form": ["C85–F121", "Si73–F122"], "bonds_to_break": ["F121–F122", "C85–Si73"]}, "outcome": "No path for this step was found, so the barrier is unknown. The search ended thus: “The search with the potential found no path.” The product is the lowest that a separate search with the potential found, relaxed by DFT.", "values": [{"quantity": "barrier", "definition": "No path was found.", "eV": null}, {"quantity": "reaction energy", "definition": "The energy of the surface after the step less that of the reactants apart. It's negative where the step releases energy.", "eV": {"r²SCAN+rVV10": -2.19, "HSE06-D3(BJ)": -1.98, "rev-vdW-DF2": -1.99, "RPBE": -1.32}, "agreement": "The slab's 3 methods with dispersion agree on the sign, and span 0.21 eV, or 10% of r²SCAN+rVV10's value. RPBE, without dispersion, has the same sign as r²SCAN+rVV10.", "zero_point_term_to_add_eV": {"r²SCAN+rVV10": 0.08}}], "states": {"about": "All of these are r²SCAN+rVV10's, unless a key names another method. An atom's number is its place in the cell, and a bonded neighbour is any atom within about 1.3 times the sum of the covalent radii, which at a saddle can be a mere contact. Energies count from the surface before the step, with any arriving gas far away. Stiff vibrations are the harmonic ones above 1300 cm⁻¹, of the atoms around the reacting bonds alone. A slab's gap and edges are those of the whole thin slab at its k-points, surface states and underside included, so they aren't the material's own. Where a molecule has no bound empty level, its LUMO is a state of its box. The dipole is the whole cell's, and is positive where its positive end is on top. Bader's charges are from VASP's smooth valence density, in basins that critic2 found, and in tests lay up to 0.23 e from those of our DFT code (about 6% of Si's, and 10% of H's). ", "in_order": [{"state": "the surface before the step", "is": "a minimum", "lengths_Å": {"C85–Si73": 1.87}, "stiff_vibrations_per_cm": [2985, 2985, 2987], "bonded_neighbours_Å": {"Si73": "C88 1.87, C85 1.87, C89 1.87, C61 1.89", "C85": "H109 1.10, Si82 1.87, Si73 1.87, Si83 1.87"}, "bader_charges_e": {"Si73": 2.78, "C85": -2.1}, "gap_eV": {"r²SCAN+rVV10": 2.93, "HSE06-D3(BJ)": 3.52}, "band_edges_from_the_vacuum_eV": {"r²SCAN+rVV10": {"highest_filled": -4.08, "lowest_empty": -1.15}, "HSE06-D3(BJ)": {"highest_filled": -4.48, "lowest_empty": -0.96}}, "dipole_e_Å": 1.14}, {"state": "the arriving gas", "is": "a molecule of F₂", "lengths_Å": {"F121–F122": 1.4}, "bonded_neighbours_Å": {"F121": "F122 1.40", "F122": "F121 1.40"}, "bader_charges_e": {"F121": 0.0, "F122": 0.0}, "homo_lumo_gap_eV": {"r²SCAN+rVV10": 4.66, "HSE06-D3(BJ)": 7.13}}, {"state": "the surface after the step", "is": "a minimum", "energy_eV": -2.19, "lengths_Å": {"C85–F121": 1.41, "Si73–F122": 1.7, "F121–F122": 2.5, "C85–Si73": 2.31}, "stiff_vibrations_per_cm": [1435, 2800, 3000, 3018], "bonded_neighbours_Å": {"Si73": "H109 1.69, F122 1.70, C88 1.81, C89 1.85, C85 2.31, C61 2.32", "C85": "H109 1.11, F121 1.41, Si83 1.91, Si82 1.91, Si73 2.31", "F121": "C85 1.41", "F122": "Si73 1.70"}, "bader_charges_e": {"Si73": 2.72, "C85": -0.73, "F121": -0.63, "F122": -0.86, "sum over the atoms from the gas": -1.5}, "gap_eV": {"r²SCAN+rVV10": 2.87, "HSE06-D3(BJ)": 3.47}, "band_edges_from_the_vacuum_eV": {"r²SCAN+rVV10": {"highest_filled": -4.83, "lowest_empty": -1.96}, "HSE06-D3(BJ)": {"highest_filled": -5.24, "lowest_empty": -1.78}}, "dipole_e_Å": 0.74, "other_bonds_since_the_reactants": "Si73–H109 formed"}]}, "structures": {"about": "Positions in Å of the reacting groups and the atoms that hold them, with the vacuum along +z. The minima and saddles are r²SCAN+rVV10's. The slab is periodic in its plane, so two bonded atoms may be printed a cell apart.", "the surface before the step": "C61 -0.89 4.61 13.15; Si73 -0.89 4.61 15.04; Si82 -3.55 3.08 15.04; Si83 -3.55 6.15 15.04; C85 -2.66 4.61 15.64; C88 0.00 3.07 15.64; C89 0.00 6.15 15.64; H109 -2.66 4.61 16.74", "the surface after the step": "C61 -0.89 4.60 13.32; Si73 -0.65 4.53 15.62; Si82 -3.55 3.04 15.01; Si83 -3.70 6.25 14.97; C85 -2.95 4.69 15.78; C88 0.13 2.90 15.68; C89 0.08 6.23 15.70; H109 -2.09 5.39 15.82; F121 -3.38 4.66 17.12; F122 -0.89 4.50 17.30"}, "notes_on_the_results": {"doubts": ["It ends on a hexagonally stacked bilayer, which is one of this polytype's two sorts of terrace."]}, "run_times": ["search for the step's paths with the learned potential PET-MAD and D3(BJ), 2 runs (122 atoms): 378 to 6,418 s each on 16 vCPUs (AMD EPYC, Intel Xeon).", "starts for a second search with the learned potential PET-MAD and D3(BJ), 2 runs (122 atoms): 325 to 351 s each on 8 vCPUs (AMD EPYC).", "searches for saddles and their ends with a learned potential, and not DFT, 2 runs (122 atoms): 30 to 233 s each on one shared H100.", "search for the lowest product with the learned potential PET-MAD and D3(BJ) (122 atoms): 175 s on 16 vCPUs (Intel Xeon).", "r²SCAN+rVV10 relaxation in VASP, with the learned potential PET-MAD choosing the steps, 5 runs (120 to 122 atoms): 187 to 3,616 s each on 32 vCPUs (AMD EPYC, Intel Xeon).", "r²SCAN+rVV10 single point in VASP, after a rough start in RPBE, 7 runs (120 to 122 atoms): 184 to 8,273 s each on 32 vCPUs (AMD EPYC, Intel Xeon).", "r²SCAN+rVV10 relaxation of a molecule in VASP, with the learned potential PET-MAD choosing the steps (2 atoms): 123 s on 8 vCPUs (AMD EPYC).", "r²SCAN+rVV10 single point of a molecule in VASP, after a rough start in RPBE (2 atoms): 95 s on 8 vCPUs (AMD EPYC).", "rev-vdW-DF2 single point of a molecule in VASP, after a rough start in RPBE (2 atoms): 82 s on 8 vCPUs (AMD EPYC).", "RPBE single point of a molecule in VASP, after a rough start in RPBE (2 atoms): 48 s on 8 vCPUs (AMD EPYC).", "HSE06-D3(BJ) single point of a molecule in VASP, after a rough start in RPBE (2 atoms): 30 s on 8 vCPUs (AMD EPYC).", "rev-vdW-DF2 single point in VASP, after a rough start in RPBE, 4 runs (120 to 122 atoms): 115 to 509 s each on 16 vCPUs (AMD EPYC, Intel Xeon).", "RPBE single point in VASP, after a rough start in RPBE, 4 runs (120 to 122 atoms): 120 to 411 s each on 16 vCPUs (AMD EPYC, Intel Xeon).", "HSE06-D3(BJ) single point in VASP, after a rough start in RPBE, 4 runs (120 to 122 atoms): 352 to 1,300 s each on 32 vCPUs (AMD EPYC, Intel Xeon).", "r²SCAN+rVV10 force constants by finite differences in VASP, 4 runs (120 to 122 atoms): 3,412 to 7,155 s each on 32 vCPUs (AMD EPYC, Intel Xeon).", "r²SCAN+rVV10 force constants by finite differences in VASP (2 atoms): 323 s on 8 vCPUs (AMD EPYC).", "r²SCAN+rVV10 search for saddles and their ends in VASP, with the learned potential PET-MAD choosing the steps, 2 runs (122 atoms): 9,005 to 14,214 s each on 32 vCPUs (AMD EPYC).", "search for open lines to the bond with the learned potential PET-MAD and D3(BJ) (122 atoms): 673 s on 16 vCPUs (AMD EPYC).", "search for an intact product with the learned potential PET-MAD and D3(BJ) (122 atoms): 578 s on 16 vCPUs (AMD EPYC)."]}